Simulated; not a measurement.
{"what": "the Al 2p and O 1s XPS lines at a defect", "defect": "Al in place of In", "passivant": "H", "place": "0.3 Å into the amorphous In₂O₃ from interface 1, amorphous In₂O₃ under amorphous HfO₂", "stack": "amorphous HfO₂ on amorphous In₂O₃", "series": ["XPS lines: H beside Al on the In site of amorphous In₂O₃ in a stack of amorphous HfO₂ on amorphous In₂O₃, by its depth at interface 1, amorphous In₂O₃ under amorphous HfO₂"], "model": "The clean cell has 250 atoms and is 11.0 × 11.0 Å in the plane. It repeats 14 Å of amorphous In₂O₃ and 12 Å of amorphous HfO₂, with no vacuum. The periodic stack has 14 Å of amorphous In₂O₃ and 12 Å of amorphous HfO₂, with two abrupt interfaces and no hydrogen. Both glasses were melted and quenched together, with walls to keep their cations from mixing, on the learned potential NEP89, and then annealed on the learned potential PET-MAD, while a restraint kept the layers from polarising along the normal. This one was chosen from 8 that r²SCAN relaxed, by their energies, gaps, built-in fields and odd coordinations. r²SCAN aged it by keeping whichever of 420 local disturbances lowered it without ordering the glass further, and relaxed its atoms and its period at a fixed area. It is one model of many possible local structures.", "method": "XPS binding energies by ΔSCF in VASP 6.6.1, with plane waves to 420 eV and PAW potentials, in the screened hybrid HSE06, the meta-GGA r²SCAN and the GGA PBEsol, each self-consistent. A binding energy is the total energy with one core electron taken from one atom, less the ground state's, with the atoms held. The valence electrons relax about the hole. The hole is spherical and has no spin, and the other core electrons are frozen, so there are no multiplets, spin–orbit splittings, satellites or widths. The structures were relaxed beforehand in our DFT code's HSE06. The runs have the one k-point (¼, ¼, ¼). The electron leaves the cell, and the hole's periodic images are removed by this study's own solution of Komsa and Pasquarello's model, with the layers' calculated optical permittivities. That leaves a lone hole at its nearest interface, with the thick layer on each side going on for ever, and with any layer of under 8.5 Å between them as it is. No layer has free carriers. The defect has the lowest form that a search found near its site, from starts that were built by rule or proposed by learned potentials. It's named as it was built, and its bonds show what it became. Only a few of the added and near atoms have a hole. Most near ones were picked for a bond to an added atom or for the largest change of their potential in our DFT code, so they aren't typical. Each charge has the spin that a search for lower electronic states found in our DFT code, and keeps it with the hole. Of the charges that stayed at the defect, those given are up to three that HSE06 has lowest as the Fermi level crosses the upper half of the gap of amorphous In₂O₃, with the one at its top, and the neutral one of a bare O vacancy. None under −4 was tried, and those over +4 only for some impurities and added protons. The defect's own images are removed by that model too, with static permittivities, and its cell is lined up with the clean stack at the far atoms. The PAW files are Al_GW, H, Hf_sv_GW, In_d and O. VASP's warning from BRMIX comes once, as a charged cell's run starts from neutral atoms' densities, and is harmless there. Where mixing didn't settle, a run went on by direct minimisation, and any error from FEXCP is that first try's.", "known_errors": "Against measurements, this study's HSE06 values (r²SCAN's at metals) were off on average by 0.32 eV (28.4%) in 55 shifts of atoms at interfaces or defects (with the right sign in 50 of the 51 of 0.3 eV or more), 0.33 eV (12.1%) in 16 shifts between layers (with the right sign in 16 of the 16 of 0.3 eV or more) and 0.42 eV (42% of a typical shift of 1 eV) in 38 lines counted from another element's or from a metal's Fermi level. Our marks are 25% with nine right signs in ten for each of the first two groups, and 0.5 eV for the third. By those, the first misses. Without GeO₂'s values, whose miss led us to change Ge's PAW file, the first group was 0.29 eV (26.6%) off, and the first misses. 49 more measured values have no calculated one. A measured peak's assignment to a bonding is itself often inferred, and some were measured on another shell, as Ga's and Ge's 3d. Of the shifts in the first two groups, O's 12 were 0.50 eV (32.1%) off. As a test of the frozen core, HSE06's shifts between gas molecules were set against all-electron ΔSCF in PySCF: Al 2p was, on average over 2 shifts, 0.15 eV (12%) off; O 1s was, on average over 15 shifts, 0.02 eV (1%) off. In r²SCAN, a cell of twice the area moved six shifts in three clean stacks by up to 0.04 eV (4% of a shift of 1 eV), and a 4 × 4 mesh of k-points by up to 0.01. A shift between two layers includes this model's interface dipole. Its error can only be judged from the band offsets, which have the functional's own error too. Over this study's defects the size checks average 0.02, 0.03 and 0.07 eV at charges 0, ±1 and ±2 (about 9, 3 and 6% of the initial-state changes), though far-reaching forms have none. At ±3 and ±4, where few have one, the correction for the defect's images averages 0.4 eV (25%). No higher charge has one, so those are the least sure. ", "conventions": "A shift is positive where the binding energy is higher, and counts from a layer's mean line in the clean stack: O 1s from that of the amorphous In₂O₃. A mean line is that of the layer's regular inner atoms, with their mean initial state and the mean screening of up to three of them. A shift's initial-state part is that of the core's Kohn–Sham level in the ground state, and its final-state part is the rest, which comes from how the hole is screened. Each binding energy is calculated as a difference from the same line in a gas, and put on an absolute scale by the measured Al 2p at 79.33 eV in Al(C₅H₇O₂)₃ (as given in Schaaf, Lawrence Berkeley Laboratory preprint LBL-4176, 1975, on an old scale that is probably about 0.2 eV low) and O 1s at 539.9 eV in H₂O (as given in Huang, J. Chem. Theory Comput., 20, 7990, 2024). A shift uses no measured value. The valence edge of amorphous In₂O₃ is its bulk's, at the layer's middle in the clean stack, in each functional's own bands, and a crystal's includes spin–orbit coupling. Its distance from this cell's last filled level is our DFT code's, with r²SCAN's for PBEsol. A measurement from the Fermi level is higher by that level's height over the edge. An IAO charge is an atom's charge in our DFT code's intrinsic atomic orbitals, in HSE06, without the hole. Atoms keep their numbers in the clean stack. A depth counts from the plane that divides two layers, which an interface's own atoms can lie on either side of. Interface 1 is amorphous In₂O₃ under amorphous HfO₂. Interface 2 is amorphous In₂O₃ over amorphous HfO₂. Added atoms follow the last. A change is an atom's binding energy with the defect, less its own in the clean stack. Places in Å count from the defect's centre, with z across the layers.", "mean_lines_of_the_clean_stack": [{"line": "O 1s", "layer": "amorphous In₂O₃", "inner_atoms": 43, "of_which_a_hole_counts_in_the_mean": 3, "shift_eV": "the zero", "O 1s binding energy from the valence edge of amorphous In₂O₃, eV": {"HSE06": 527.44, "r²SCAN": 528.15, "PBEsol": 528.51}, "standard_deviation_of_their_initial_state_shifts_in_PBEsol_eV": 0.33, "slope_of_the_layer's_initial_state_shifts_along_z_in_PBEsol_eV_per_nm": -0.18, "part of the line that is screening by the other layers, in the continuum model, eV": 0.0}, {"line": "O 1s", "layer": "amorphous HfO₂", "inner_atoms": 40, "of_which_a_hole_counts_in_the_mean": 3, "shift_eV": {"HSE06": 0.18, "r²SCAN": 0.19, "PBEsol": 0.23}, "O 1s binding energy from the valence edge of amorphous In₂O₃, eV": {"HSE06": 527.63, "r²SCAN": 528.35, "PBEsol": 528.74}, "standard_deviation_of_their_initial_state_shifts_in_PBEsol_eV": 0.23, "slope_of_the_layer's_initial_state_shifts_along_z_in_PBEsol_eV_per_nm": 0.0, "part of the line that is screening by the other layers, in the continuum model, eV": 0.0}], "the_same_atoms_in_the_clean_stack": [{"atom": "O190", "place": "1.6 Å into the amorphous HfO₂ from interface 1", "bonds_angstrom": {"Hf149": 2.003, "Hf147": 2.023, "In31": 2.105}, "bond_angles_degrees": [102, 128, 130], "iao_charge": -0.75, "O 1s shift, eV": {"HSE06": -0.52, "r²SCAN": -0.5, "PBEsol": -0.42}, "parts_of_PBEsol's_shift_eV": {"initial_state": -0.87, "final_state": 0.45}}, {"atom": "O90", "place": "1.4 Å into the amorphous In₂O₃ from interface 1", "bonds_angstrom": {"In1": 2.169, "In38": 2.194, "In13": 2.266, "Hf146": 2.31}, "iao_charge": -0.81, "O 1s shift, eV": {"HSE06": 0.45, "r²SCAN": 0.42, "PBEsol": 0.4}, "parts_of_PBEsol's_shift_eV": {"initial_state": 0.46, "final_state": -0.06}}], "with_the_defect": [{"charge": "+1", "net_spin_moment_mu_B": 0, "Fermi levels at which our DFT code's HSE06 has it lowest of the charges that stayed at the defect, in eV over the valence edge of amorphous In₂O₃ where that layer comes nearest, in a gap of 2.04 eV": [0.0, 2.04], "place": "1.0 Å into the amorphous HfO₂ from interface 1", "new_bonds_angstrom": {"O56–Al251": 1.84, "O60–Al251": 1.91, "O84–Al251": 1.84, "O129–H252": 1.37, "O174–Al251": 1.87, "O185–Al251": 1.88, "O190–H252": 1.05}, "broken_bonds_angstrom": {"In24–O174": 2.85, "O129–Hf147": 3.21}, "atoms_with_a_hole": [{"atom": "Al251", "which": "added", "place": "0.3 Å into the amorphous In₂O₃ from interface 1", "bonds_angstrom": {"O84": 1.842, "O56": 1.843, "O174": 1.87, "O185": 1.883, "O60": 1.912}, "iao_charge": 1.22, "Al 2p binding energy from the valence edge of amorphous In₂O₃, eV": {"HSE06": 71.81, "r²SCAN": 72.49, "PBEsol": 72.72}}, {"atom": "O190", "which": "bonded to the added H", "place": "1.7 Å into the amorphous HfO₂ from interface 1", "bonds_angstrom": {"H252": 1.048, "Hf147": 2.151, "Hf149": 2.153, "In31": 2.261}, "iao_charge": -0.75, "O 1s shift, eV": {"HSE06": 1.17, "r²SCAN": 1.16, "PBEsol": 1.1}, "parts_of_PBEsol's_shift_eV": {"initial_state": 0.27, "final_state": 0.83}, "change_eV": {"HSE06": 1.69, "r²SCAN": 1.67, "PBEsol": 1.52}, "parts_of_PBEsol's_change_eV": {"initial_state": 1.14, "final_state": 0.38}}, {"atom": "O90", "which": "4.1 Å from the defect's centre", "place": "1.4 Å into the amorphous In₂O₃ from interface 1", "bonds_angstrom": {"In38": 2.063, "In1": 2.099, "Hf146": 2.174}, "bond_angles_degrees": [107, 113, 114], "iao_charge": -0.83, "O 1s shift, eV": {"HSE06": 0.01, "r²SCAN": 0.01, "PBEsol": 0.01}, "parts_of_PBEsol's_shift_eV": {"initial_state": -0.12, "final_state": 0.13}, "change_eV": {"HSE06": -0.44, "r²SCAN": -0.41, "PBEsol": -0.39}, "parts_of_PBEsol's_change_eV": {"initial_state": -0.58, "final_state": 0.19}}], "near_atoms_angstrom": {"Al251": [-0.61, 0.6, -1.31], "H252": [0.61, -0.6, 1.32], "O56": [0.73, 1.37, -0.3], "O174": [-1.57, -0.58, -0.24], "O190": [1.32, -1.1, 0.73], "O185": [0.43, -0.88, -1.84], "O129": [-0.39, -0.16, 2.14], "Hf147": [-0.19, -2.26, -0.28], "In31": [2.53, 0.44, -0.4], "Hf166": [-2.45, 0.2, 1.48], "O60": [-1.34, 2.36, -1.18], "Hf131": [0.46, 1.79, 2.39], "O84": [-1.62, 0.28, -2.82], "O218": [2.01, 0.47, 2.76], "Hf149": [2.76, -1.41, 2.3], "In47": [-0.92, -1.69, -3.36], "O93": [1.07, -2.45, 2.99], "O90": [1.64, 2.81, -2.42], "Hf169": [-0.59, -1.37, 3.81], "In24": [-3.59, 0.37, -2.01]}, "PBEsol's initial-state changes of the near atoms' lines, with no hole, eV": {"O56 1s": -0.13, "O174 1s": 0.35, "O190 1s": 1.14, "O185 1s": -0.34, "O129 1s": 0.21, "Hf147 4f": 0.06, "In31 3d": 0.29, "Hf166 4f": 0.15, "O60 1s": -0.04, "Hf131 4f": -0.17, "O84 1s": -0.25, "O218 1s": 0.03, "Hf149 4f": 0.33, "In47 3d": 0.18, "O93 1s": 0.09, "Hf169 4f": 0.1, "In24 3d": 0.17}}], "agreement_of_the_functionals_on_the_changes": {"margin": 0.1, "all methods": {"on_each_atom's_sign": {"agree": 2, "disagree": 0}, "on_each_pair's_order": {"agree": 1, "disagree": 0}}, "r²SCAN against HSE06": {"on_each_atom's_sign": {"agree": 2, "disagree": 0}, "on_each_pair's_order": {"agree": 1, "disagree": 0}, "mean_difference": 0.005, "mean_absolute_difference_as_percent_of_the_mean_size": 2.3, "mean_absolute_difference_in_changes_between_atoms_as_percent_of_their_mean_size": 2.3}, "PBEsol against HSE06": {"on_each_atom's_sign": {"agree": 2, "disagree": 0}, "on_each_pair's_order": {"agree": 1, "disagree": 0}, "mean_difference": -0.06, "mean_absolute_difference_as_percent_of_the_mean_size": 10.3, "mean_absolute_difference_in_changes_between_atoms_as_percent_of_their_mean_size": 10.3}}, "median minutes for one hole on 32 CPUs, with each functional starting from the last one's orbitals": {"PBEsol": 7.3, "r²SCAN": 6.2, "HSE06": 49.4}, "run_times": ["single points of the ground state in VASP, in PBEsol, then r²SCAN, then HSE06, 2 runs (250 to 251 atoms): 4,957 to 7,950 s each on 32 vCPUs (AMD EPYC, Intel Xeon).", "single points with a core hole in VASP, in PBEsol, then r²SCAN, then HSE06, 11 runs (250 to 251 atoms): 2,932 to 4,745 s each on 32 vCPUs (AMD EPYC, Intel Xeon)."]}